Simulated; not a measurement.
{"film": "amorphous In–Ga–Zn oxide (In:Ga:Zn = 2:1:3)", "defect": "one H in an oxygen vacancy", "method": "Plane-wave PAW DFT in VASP 6.6.1, with the potentials In_d, Ga_d_GW, Zn, O and H, at 450 eV, in a periodic amorphous cell of about 72 metal atoms, made self-consistent at the one k-point (¼, ¼, ¼). Each run begins with a rough one in PBEsol, which in a charged cell gives a BRMIX warning, as it starts from neutral atoms. Every run is a single point at a structure that r²SCAN relaxed in our DFT code, in a cell that a learned potential had quenched. A defect's structure is a minimum from a search about one site. It needn't be the lowest there, nor its charge the stable one. The cell has one defect for about 100 O, and a uniform background cancels any charge. Its O are matched to the perfect film's by the least movement, which also names any vacant site, and a distance from the defect is from the nearest of that site and its H. r²SCAN and LAK are meta-GGAs, and HSE06 is a screened hybrid. A quadrupole coupling, as NMR sees it, is C_Q = eQV_zz/h, where V_zz is the largest principal value in size of the electric field gradient at the nucleus, with the atoms at rest and no spin. η is that tensor's asymmetry, from 0 to 1, and near 1 the sign of C_Q means little. Q is 2.85783 for ²H, −25.58 for ¹⁷O, 772 for ¹¹⁵In, 107 for ⁷¹Ga and 122 for ⁶⁷Zn, in mb (Pyykkö, Mol. Phys. 116, 1328, 2018), the last good to 8%. The cores are frozen, so their polarisation is left out. The atoms described are any H, any hydroxyl's O, the nearest metal to any H on metal and, where electrons are trapped, the nearby metal or pair of metals whose spheres gain most s electrons in r²SCAN. Beside an H, those must also match the metals that hold the electrons in our DFT code. If that leaves no O or no metal, the most changed one is added, which is that within 4 Å whose 1s level the defect moves most, up or down. In, Ga and Zn count as bonded to O within 2.65, 2.35 and 2.5 Å, and to H within 2.45, 2.2 and 2.25, and H to O within 1.3.", "film's_making": "The film is modelled by 7 cubic, periodic and stoichiometric cells of 162 atoms, with no surface and no hydrogen of their own. A learned potential cooled each from a melt, at 10 K/ps from 1,900 to 700 K, at no pressure. 3 more of this film's cells were dropped for beginning to crystallise. r²SCAN relaxed the cells to zero pressure, though a cube keeps a shear stress of about 1 GPa, and aged them: it put a vacancy (neutral, and +2) or a proton at each O, or a hydride beside each metal atom, relaxed, undid that and relaxed again, and kept any form that was over 0.04 eV lower with no O–O or metal–metal bond. A wider search can still find lower ones. A sputtered or ALD film isn't made so, and its structure may differ.", "known_errors": "Against PySCF's r²SCAN with all electrons in 11 small molecules, the gradients at In, Ga and Zn were on average 10 to 12% too small with the usual potentials, and 2 to 4% with semicore ones, which free the next s and p shells. With either they were about 4% too small at O, and 3% too large at H. In four cells of amorphous InGaZnO₄, semicore potentials raised In's by 10%, Ga's by 9% and Zn's by 4%. No value here is corrected for that. In five defects' cells with the usual potentials, a cutoff of 600 eV or four k-points moved an element's in r²SCAN by under 1% on average. No larger cell was tried, and no second code has repeated a film.", "lab_check": "Against seven measured couplings of Zn, Ga and O in crystalline oxides and hydroxides, r²SCAN's median miss was 20%, which misses our bar of 15%, LAK's 20% and HSE06's 18%. r²SCAN's were 20 to 26% too small at three Ga, 43% at the one Zn, and up to 17% too large at three O. With semicore potentials, which we tried afterwards, its median miss was 18%. We found none at In or H, or in a film.", "series": "Quadrupole couplings: single H atoms in oxygen vacancies in amorphous In–Ga–Zn oxide (In:Ga:Zn = 2:1:3)", "cell": {"name": "cell 2, site 161", "atoms_with_no_defect": "In24 Ga12 Zn36 O90", "side_Å": 12.63, "film's_density_g/cm³": 6.06}, "charge": "−1", "hydrogen_is": "H on metal", "metals_about_the_vacant_site_in_the_perfect_film": "InGa2Zn", "atoms_within_4_Å_of_the_defect_or_described_below,_by_their_numbers_in_this_cell,_xyz_in_Å": "the vacant site: 1.19 -3.36 -0.56; H 161: 0.00 0.00 0.00; Ga 34: 0.11 -2.72 -0.08; Zn 53: -1.20 0.63 0.73; In 6: 1.26 -5.08 -0.56; O 142: 1.37 -1.73 0.75; In 21: -0.38 -0.11 -2.17; O 160: -0.66 1.85 -1.41; O 123: 1.64 -0.86 -1.85; O 115: -1.09 -1.99 -1.35; Ga 25: 2.57 -0.65 -0.20; Zn 59: 1.83 -2.34 -2.97; O 107: -0.83 -0.19 2.66; O 86: 2.47 1.30 -0.37; O 147: -1.21 -3.10 1.28; O 143: -2.98 -0.46 0.54; In 16: 1.07 2.81 -0.66; In 18: 1.22 -0.88 2.69; O 109: 3.46 -5.60 -0.26; O 137: 3.34 -3.52 -2.96; O 89: 1.52 -5.89 -2.56; O 140: 0.26 -3.21 -3.74; O 133: -1.45 -5.06 -1.63; Zn 68: -1.35 -3.48 -2.72; O 150: -2.27 2.15 1.21; O 131: 0.94 2.91 1.41; O 135: 0.42 6.08 0.68; Zn 63: -2.26 -4.10 -0.14; O 117: 3.28 -0.30 1.54; Zn 51: 4.03 -5.08 -2.09; Zn 48: -3.29 -1.30 -1.20; O 125: 4.19 -3.29 1.68; In 12: 2.78 1.80 1.77; In 2: -2.60 -1.69 2.22; Zn 40: 2.87 -3.58 2.96; Zn 50: 4.65 -2.29 -2.11; O 104: 1.20 -2.85 3.40", "about_this_form": ["A wider search in r²SCAN has since found a lower form at this site and charge.", "Its H is bonded as at charge +1, and metals nearby trap the two further electrons. Except in Ga-rich films with no In, such forms nearly always lie over their site's form at +1 in HSE06, even with the Fermi level at the conduction edge."], "nuclei": [{"nucleus": "²H of atom 161", "is": "an H on metal", "neighbours_(and_how_many_O_each_metal_has)": "Zn at 1.54 Å (3 O), In at 2.20 Å (5 O); nearest O at 2.34 and 2.42 Å", "C_Q_MHz": {"r²SCAN": 0.068, "LAK": 0.07, "HSE06": 0.068}, "η": {"r²SCAN": 0.23, "LAK": 0.24, "HSE06": 0.24}}, {"nucleus": "¹⁷O of atom 142", "is": "the most changed O within 4 Å", "neighbours_(and_how_many_O_each_metal_has)": "Ga at 1.81 Å (3 O), Ga at 1.88 Å (5 O), In at 2.12 Å (5 O)", "from_the_defect_Å": 2.1, "in_the_perfect_film": "Ga at 1.84 Å (4 O), Zn at 2.00 Å (5 O), Ga at 2.15 Å (5 O), In at 2.18 Å (5 O)", "moved_from_there_Å": 1.49, "in_the_perfect_film_in_r²SCAN": {"C_Q_MHz": 2.44, "η": 0.83}, "C_Q_MHz": {"r²SCAN": 5.05, "LAK": 4.77, "HSE06": 5.26}, "η": {"r²SCAN": 0.28, "LAK": 0.26, "HSE06": 0.28}}, {"nucleus": "⁶⁷Zn of atom 53", "is": "the nearest metal to an H on metal", "neighbours": "O at 1.92, 2.09 and 2.13 Å; H at 1.54 Å; nearest metal Zn at 3.04 Å", "from_the_defect_Å": 1.54, "in_the_perfect_film": "O at 1.94, 2.00, 2.10, 2.14 and 2.25 Å; nearest metal Zn at 2.89 Å", "moved_from_there_Å": 0.12, "in_the_perfect_film_in_r²SCAN": {"C_Q_MHz": -25.3, "η": 0.61}, "C_Q_MHz": {"r²SCAN": -37.9, "LAK": -38.5, "HSE06": -39.6}, "η": {"r²SCAN": 0.31, "LAK": 0.32, "HSE06": 0.3}}, {"nucleus": "¹¹⁵In of atom 6", "is": "a metal with a share of the trapped electrons", "neighbours": "O at 2.10, 2.17 and 2.28 Å; nearest metal Ga at 2.66 Å", "from_the_defect_Å": 1.72, "in_the_perfect_film": "O at 2.03, 2.05, 2.11 and 2.20 Å; nearest metal Ga at 3.07 Å", "moved_from_there_Å": 0.32, "s_electrons_gained_in_r²SCAN": 0.15, "in_the_perfect_film_in_r²SCAN": {"C_Q_MHz": 236, "η": 0.68}, "C_Q_MHz": {"r²SCAN": -312, "LAK": -325, "HSE06": -331}, "η": {"r²SCAN": 0.95, "LAK": 0.89, "HSE06": 0.93}}], "other_atoms_within_4_Å": {"columns": "the atom (and its neighbours), its distance from the defect in Å, C_Q in MHz in the perfect film in r²SCAN, the same here in r²SCAN, LAK and HSE06, and η here in r²SCAN", "rows": ["Ga 34 (3 O, was 4 O) 1.34 -8.4 17.4 18.3 17.8 0.85", "In 21 (5 O and 1 H, was 5 O) 2.20 -202 166 165 175 0.12", "O 160 (In3, was In3Zn) 2.41 -3.48 -3.99 -3.85 4.19 0.99", "O 123 (InGaZn) 2.62 4.41 4.64 4.36 4.78 0.24", "O 115 (InGaZn2) 2.65 2.19 -3.19 -3.07 -3.30 0.93", "Ga 25 (5 O) 2.66 -30.3 25.2 25.3 26.0 0.29", "Zn 59 (4 O) 2.70 15.8 29.5 30.2 30.3 0.63", "O 107 (In3Zn, was In2Zn2) 2.79 3.04 2.58 2.38 2.74 0.49", "O 86 (In2GaZn) 2.81 2.49 2.56 2.40 2.72 0.66", "O 147 (InGaZn2) 3.04 -2.57 -2.85 -2.68 -3.03 0.92", "O 143 (In2Zn2) 3.06 -2.15 -1.99 -1.94 -2.07 0.93", "In 16 (5 O) 3.08 179 186 182 199 0.84", "In 18 (5 O) 3.08 212 -261 -257 -276 0.30", "O 109 (In2Zn2) 3.20 3.42 2.96 2.83 3.13 0.59", "O 137 (Zn4) 3.23 2.11 2.52 2.39 2.57 0.51", "O 89 (In2Ga) 3.24 5.00 4.47 4.17 4.72 0.48", "O 140 (In2Zn2) 3.31 -1.87 -2.43 -2.31 -2.58 0.94", "O 133 (Zn3) 3.31 -1.90 2.21 2.09 2.28 0.97", "Zn 68 (4 O) 3.34 19.7 16.0 16.3 16.7 0.68", "O 150 (InZn3) 3.35 -2.95 -3.24 -3.13 -3.31 0.51", "O 131 (In3, was In3Zn) 3.37 2.79 3.33 3.11 3.55 0.11", "O 135 (In2Ga) 3.51 4.96 4.28 3.87 4.60 0.51", "Zn 63 (4 O) 3.55 -12.7 12.5 12.6 12.8 0.91", "O 117 (In3Ga, was In2Ga) 3.64 4.69 -2.52 -2.34 -2.68 0.79", "Zn 51 (4 O) 3.66 22.0 26.5 27.2 27.1 0.23", "Zn 48 (5 O) 3.73 13.2 14.9 15.3 15.1 0.59", "O 125 (InZn2) 3.74 4.02 4.67 4.30 4.88 0.21", "In 12 (5 O) 3.75 279 -168 -166 -177 0.83", "In 2 (6 O, was 5 O) 3.81 239 171 170 180 0.86", "Zn 40 (4 O) 3.91 -32.2 38.2 38.9 38.8 0.73", "Zn 50 (4 O) 3.94 23.8 24.8 25.2 25.0 0.53", "O 104 (InZn2) 4.00 5.56 5.12 4.80 5.27 0.34"]}, "run_times": ["r²SCAN ground state, with core levels and field gradients, in VASP, 2 runs (162 atoms): 877 to 1,687 s each on 16 vCPUs (AMD EPYC, Intel Xeon).", "LAK ground state, with core levels and field gradients, in VASP (162 atoms): 547 s on 16 vCPUs (Intel Xeon).", "HSE06 ground state, with core levels and field gradients, in VASP (162 atoms): 2,904 s on 16 vCPUs (AMD EPYC)."]}